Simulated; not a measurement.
{"formula": "Cs2RbInAs2", "space_group": "Ibam", "property": "relaxed structure and formation energy", "method": {"name": "r²SCAN+rVV10", "program": "dft"}, "notes": ["A learned potential took the relaxation's first steps, and DFT finished it. No distortion of lower symmetry was looked for, except any that an order of spins or orbitals brings, so the crystal may be unstable against one.", "The hull is built from a list of measured and predicted phases of these elements, in the same method. Most of those were relaxed by a learned potential and then loosely by DFT, which in a few left the potential's cell as it was.", "The formation energy is relative to bcc Cs, bcc Rb, fcc In and grey As.", "Our list of phases has no other structure of this formula, so none was compared."], "caution": "Some of these results are doubtful; see the notes after them.", "values": {"formation_energy_eV_per_atom": -0.633, "energy_above_hull_meV_per_atom": 0, "cohesive_energy_eV_per_atom": 2.49, "band_gap_eV": 0.91, "gap_is_direct": false, "least_direct_gap_eV": 0.92, "density_g_per_cm3": 4.54, "volume_Å3_per_atom": 37.55, "magnetic_order": "none", "dimensions_of_bonding": 3, "is_polar": false, "nearest_neighbours_Å": {"In–As": 2.74, "Rb–As": 3.42, "Cs–As": 3.59}, "neighbours": {"Cs": "4 As (1 at 3.59, 1 at 3.73 and 2 at 3.82 Å) and 2 In at 3.82 Å [CsAs₄, with angles of 77, 111, 122 and 137°; 1 more As at 4.31 Å]", "Rb": "4 As at 3.42 Å [RbAs₄, with angles of 85, 117 and 129°]", "In": "4 As at 2.74 Å [InAs₄ tetrahedron, angles 99 to 115°]", "As": "2 In at 2.74 Å (81° apart), 2 Rb at 3.42 Å and 4 Cs (1 at 3.59, 1 at 3.73 and 2 at 3.82 Å)"}, "shortest_distances_of_other_pairs_Å": {"Rb–Rb": 3.56, "In–In": 3.56, "Cs–Rb": 3.94, "Rb–In": 3.98}, "lowest_mixture_of_other_formulas": [{"formula": "Cs5In3As4", "space_group": "P2_1/c", "share_of_atoms": 0.346, "formation_energy_eV_per_atom": -0.643, "structure_is_from": "the Materials Project"}, {"formula": "Rb3InAs2", "space_group": "Ibam", "share_of_atoms": 0.333, "formation_energy_eV_per_atom": -0.586, "structure_is_from": "OQMD"}, {"formula": "Cs6InAs3", "space_group": "P2_1/m", "share_of_atoms": 0.247, "formation_energy_eV_per_atom": -0.614, "structure_is_from": "the Materials Project"}, {"formula": "Cs5As4", "space_group": "C2/m", "share_of_atoms": 0.074, "formation_energy_eV_per_atom": -0.624, "structure_is_by_analogy": true}], "energy_above_that_mixture_meV_per_atom": -17}, "structure": {"cell": {"a": 7.954, "b": 15.936, "c": 7.111}, "sites": [["Cs", "8j", 0.235, 0.3235, 0], ["Rb", "4a", 0, 0, 0.25], ["In", "4b", 0.5, 0, 0.25], ["As", "8j", 0.1836, 0.593, 0]], "relaxed_in": "r²SCAN+rVV10", "before_relaxation": {"source": "a calculated one from the Alexandria database", "space_group": "Ibam", "cell": {"a": 8.22, "b": 16.236, "c": 7.271}, "sites": [["Cs", "8j", 0.2158, 0.3223, 0], ["Rb", "4a", 0, 0, 0.25], ["In", "4b", 0.5, 0, 0.25], ["As", "8j", 0.1841, 0.5904, 0]]}}, "notes_on_the_results": {"notes": ["Through its 4 As, In shares edges with 2 In. That count leaves out Cs and Rb.", "The relaxed crystal is itself among the listed phases, one from OQMD.", "No moments survive from a start with parallel spins.", "The band gap is indirect, from a point near k = (0, 0.36, 0) to Γ. At their nearest, the two edges' k-points lie 0.14 Å⁻¹ apart. The least direct gap lies at Γ. Here k is in the reciprocal axes of the conventional cell.", "At its size, the gap in r²SCAN+rVV10 is typically 20 to 40% too narrow, by our tests, and can be under half the real one."], "on_the_method": {"known_error": "On compounds with a large volume per atom in our tests, it missed measured formation enthalpies by 0.06 eV per atom and volumes by 1.7% on average. Its competing phases and elements may have used any of our builds. Put on one zero, their energies agreed within 0.13 meV per atom in nine of ten, but about one magnetic run in fifty ended in another state."}}, "run_times": {"relaxation_and_ground_state": ["The learned potential PET-MAD, first guess at the structure, which DFT may not use (12 atoms): 17 s on 4 vCPUs (AMD EPYC).", "r²SCAN+rVV10 single point (12 atoms, 24 k-points, spin-polarised): 34 s on 4 vCPUs (Intel Xeon).", "r²SCAN+rVV10 relaxation, 2 runs (12 atoms): 7 s (96 k-points, 2 steps) and 12 s (48 k-points, 7 steps) on 16 vCPUs (AMD EPYC).", "r²SCAN+rVV10 single point with band energies (12 atoms, 48 k-points, bands at 54 k-points): 7 s on 16 vCPUs (AMD EPYC).", "r²SCAN+rVV10 single point with band energies (12 atoms, 48 k-points, bands at 12 k-points): 34 s on 4 vCPUs (Intel Xeon).", "Together these used 13 vCPU-minutes."]}}